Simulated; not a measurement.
{"formula": "PdPtZn2", "space_group": "P4/mmm", "property": "electric field gradients and quadrupole couplings", "method": {"name": "r²SCAN", "program": "our DFT code", "known_error": "These runs use's own PAW data, which differ from the ground state's."}, "notes": ["The gradients are for atoms at rest. Vzz is the tensor's principal value of largest size. A coupling is the size of eQVzz/h, for the isotope's tabulated quadrupole moment Q (Stone, IAEA, INDC(NDS)-0833, 2021).", "Spin–orbit coupling is left out, which can move the gradients at and beside Pt. In our tests it moved some heavy elements' by next to nothing, and Bi's in Bi₂Se₃ by over half.", "We haven't compared a gradient at Pt with measurement, so the known error doesn't cover it."], "caution": "Some of these results are doubtful; see the notes after them.", "structure": {"cell": {"a": 4.059, "c": 3.406}, "sites": [["Pd", "1a", 0, 0, 0], ["Pt", "1c", 0.5, 0.5, 0], ["Zn", "2e", 0, 0.5, 0.5]], "relaxed_in": "r²SCAN", "starting_structure": "a calculated one from the Alexandria database"}, "values": {"sites": {"Pd": {"Vzz_1e21_V_per_m2": 6.66, "asymmetry": 0.0, "isotope": "105Pd", "quadrupole_coupling_size_MHz": 106, "highest_NQR_line_MHz": 31.9}, "Pt": {"Vzz_1e21_V_per_m2": 14.6, "asymmetry": 0.0, "Vzz_axis": "along c"}, "Zn": {"Vzz_1e21_V_per_m2": 2.45, "asymmetry": 0.78, "isotope": "67Zn", "quadrupole_coupling_size_MHz": 7.22, "highest_NQR_line_MHz": 1.98}}}, "ground_state": {"method": "r²SCAN", "program": "our DFT code", "energy_above_hull_meV_per_atom": 7, "magnetic_order": "none"}, "notes_on_the_results": {"notes": ["By Löwdin's projections in our DFT code, Pt's d orbitals hold 9.36 electrons, and dxy + dx²−y² − (dxz + dyz)/2 − dz² is −0.02, with z along the axis of Vzz. These counts move charge from anions to cations, so they compare only between sites with like neighbours, and to about 0.03 electron. A positive imbalance makes Vzz more positive, but uneven p orbitals, which aren't counted, often outweigh it.", "The gradient at Pd and Pt is what is left of large parts that cancel. In our repeats of gradients over 0.3 × 10²¹ V/m² that passed our other checks, our DFT code's and VASP's sizes differed by over a quarter at 3 of 36 sites of Pd.", "At Pd and Zn, a coarser mesh of k-points may change the gradient by up to a quarter, or by 0.04 × 10²¹ V/m² where it is small.", "The remaining notes are on the crystal's structure and ground state.", "The crystal lies 7 meV per atom above another structure of this formula, one from our own calculations in space group I4/mmm."]}, "run_times": {"this_property": ["Our DFT code, r²SCAN single point with electric field gradients (4 atoms, 17,600 k-points): 95 s on 4 vCPUs (Intel Xeon).", "Our DFT code, r²SCAN single point with electric field gradients on a coarser k-mesh as a check (4 atoms, 6,664 k-points): 29 s on 4 vCPUs (Intel Xeon).", "Our DFT code, r²SCAN single point (4 atoms, 3,584 k-points): 21 s on 4 vCPUs (AMD EPYC).", "Together these used 9.7 vCPU-minutes."]}}